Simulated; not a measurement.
{"property": "hyperfine couplings of a paramagnetic defect, as ESR and ENDOR would see them", "host": "4H-SiC", "formula": "SiC", "defect": "B on a site of Si next to F on a site of C", "symbol": "B_Si–F_C", "charge": 1, "spin_S": "1/2", "lies_on": "the hexagonal site of Si and the quasi-cubic site of C", "method": "Every coupling is calculated by DFT, and not measured, in the plane-wave PAW program VASP 6.6.1 (a patched build), with the tensors as in Szász, Hornos, Marsman and Gali (Phys. Rev. B 88, 075202). Each is under its method's name: the screened hybrid HSE06; DD-PBE0, an unscreened hybrid with a share of 1/ε∞ = 0.151 of exact exchange (with ε∞ from r²SCAN in our DFT code); the meta-GGA r²SCAN; or the GGA PBEsol. With less exact exchange a trapped carrier tends to spread further. The cell has 160 sites, on r²SCAN's lattice from our DFT code, with the Γ point alone, a cutoff of 400 eV and the PAW files B, C, F and Si_GW. The starting structure and the spin came from an earlier search over sites, shapes and spins, in r²SCAN and HSE06 in our DFT code. HSE06 relaxed it at that spin, aiming at forces under 0.05 eV/Å. Each method was then made self-consistent at that one structure and spin, from HSE06's orbitals. To show the one k-point's error, which is probably smaller in the hybrids, PBEsol was also run on a 2×2×2 Monkhorst–Pack mesh. The contact term includes VASP's perturbative term for the core's polarisation at B, C and F, which VASP finds with a GGA's potential in every method. It leaves out the frozen core's polarisation at Si. The calculation is scalar-relativistic, with no spin–orbit coupling, and so has no g shift and no orbital term. It has no vibrations either. Nuclear spins, moments and abundances are from EasySpin's table, after Stone (IAEA INDC(NDS)-0658 and 0650).", "lab_check": "For nuclei other than transition-metal guests' own, the method passed its check against 73 measured couplings of 45 centres: HSE06's median error in a coupling's size was 7%, with 65 within 30%. DD-PBE0's was 7%, r²SCAN's 10% and PBEsol's 19%. HSE06's median error in 16 measured quadrupole couplings' sizes was 8%, and 58 of 71 centres had the point group of their source's model. Signs weren't checked, and many of the measured values were read from abstracts or from others' tables. Another 8 measured centres have no finished calculation.", "known_error": "In tests in HSE06 on a few centres, the largest coupling of the atom with the most spin changed by up to 7% in a cell twice as large (5 centres, in SiC, AlN, Si₃N₄ and HfO₂), by up to 3% with a higher cutoff and finer grids (9 centres), and by under 1% when relaxed further (10). In the first two of those tests, weaker couplings changed by up to 11% and 6%. All of those were at the Γ point. For five more centres in smaller cells of InGaZnO₄, In₂O₃ and ZnO, three of them at a mean-value point, the higher cutoff and finer grids changed none by over 4%. In narrower gaps the spin reaches further, and the errors are larger: for Se⁺ in Si, in PBEsol, 512 sites on a mesh changed the nearest Si's coupling by about 20%, and a weaker one by over a factor of two. Each PAW file was tested on a few small radicals or free ions, against all-electron X2C in PySCF in the same functional, with the coupling's operator by our own code. Each isotope below has VASP's error in a for the worst test with s-like spin, and for the worst with pure p or d spin, whose a comes from polarisation alone, where there was such a test. Those errors are percentages of the all-electron HSE06 value, and a positive one lies on the side away from zero. With p or d spin, much of r²SCAN's and PBEsol's difference from HSE06 in a is this error in the core's treatment, so b and the atoms' spins compare the functionals more fairly. The field gradients weren't tested in that way. Quadrupole couplings of B, Zn, Ga, Ge and In may be somewhat off. Searching 61 defects again, with three times the random moves, found a lower state at 7 of their 183 stable charges (4%).", "definitions": "Couplings are for H = S·A·I, with the state's whole spin S, and include the sign of the isotope's magnetic moment. The isotropic part a is the contact term. The axial part b is half of the dipolar principal value of largest size, so an axial tensor has a + 2b along its axis and a − b across it. At g = 2, 28.0 MHz splits a line by 1 mT. Vzz is the electric field gradient's principal value of largest size, and η is |Vxx − Vyy|/|Vzz|. In the methods other than HSE06, b and Vzz are from the principal values whose axes lie nearest to HSE06's. An atom's spin is the net spin, in electrons, of all the space that is nearer to it than to any other atom, so a vacancy's is shared among its neighbours. The parts by angular momentum are those within its PAW sphere, which misses much of a diffuse orbital and can take in some of a neighbour's. Places are in Å from the defect's middle. They and the axes are in the Cartesian frame of the primitive cell below. A small v is a vacancy.", "notes": ["In the search this charge was never the lowest, at any Fermi level in the gap, so it would be seen only out of equilibrium, as after light or irradiation."], "structure_in_HSE06": {"in_words": "One F lies 0.52 Å from a 4-fold site of C, with 2 Si at 1.83 to 1.85 Å. One B lies 0.47 Å from a 4-fold site of Si, with 3 C at 1.63 to 1.64 Å. Those two atoms are 2.60 Å apart.", "atoms_as_element_x_y_z_spin": ["F 1.11 -0.40 -0.54 0.11", "B -1.11 0.40 0.54 0.05", "C -2.17 -0.61 -0.17 0.01", "C -0.75 1.82 -0.18 0.00", "C -0.78 0.21 2.14 0.00", "Si 2.52 0.29 0.40 0.03", "Si 0.85 -0.67 -2.35 0.03", "Si 0.82 -2.74 0.48 0.41"]}, "spin_on_all_atoms_by_element": {"HSE06": {"B": 0.05, "C": 0.18, "F": 0.11, "Si": 0.67}, "DD-PBE0": {"B": 0.05, "C": 0.19, "F": 0.1, "Si": 0.66}, "r²SCAN": {"B": 0.05, "C": 0.17, "F": 0.1, "Si": 0.67}, "PBEsol": {"B": 0.06, "C": 0.22, "F": 0.1, "Si": 0.62}, "PBEsol on the mesh": {"B": 0.05, "C": 0.23, "F": 0.1, "Si": 0.63}}, "isotopes": {"¹⁹F": {"I": "1/2", "γ/2π_MHz/T": 40.078, "natural_abundance_percent": 100.0, "tests_on_radicals": {"with s-like spin": {"all_electron_a_in_HSE06_MHz": 999, "VASP's_error_percent": {"HSE06": -1, "r²SCAN": 7, "PBEsol": 0}}, "with pure p spin": {"all_electron_a_in_HSE06_MHz": 153, "VASP's_error_percent": {"HSE06": 32, "r²SCAN": 205, "PBEsol": 59}}, "VASP's_error_in_b_in_HSE06_percent": 1}}, "¹¹B": {"I": "3/2", "γ/2π_MHz/T": 13.663, "Q_barn": 0.04059, "natural_abundance_percent": 80.1, "tests_on_radicals": {"with s-like spin": {"all_electron_a_in_HSE06_MHz": 375, "VASP's_error_percent": {"HSE06": 1, "r²SCAN": 2, "PBEsol": 4}}, "with pure p spin": {"all_electron_a_in_HSE06_MHz": -22.0, "VASP's_error_percent": {"HSE06": 99, "r²SCAN": -81, "PBEsol": 5}}, "VASP's_error_in_b_in_HSE06_percent": 2}}, "²⁹Si": {"I": "1/2", "γ/2π_MHz/T": -8.465, "natural_abundance_percent": 4.6832, "tests_on_radicals": {"with s-like spin": {"all_electron_a_in_HSE06_MHz": -416, "VASP's_error_percent": {"HSE06": 1, "r²SCAN": -5, "PBEsol": 2}}, "with pure p spin": {"all_electron_a_in_HSE06_MHz": -145, "VASP's_error_percent": {"HSE06": 3, "r²SCAN": -15, "PBEsol": 8}}, "VASP's_error_in_b_in_HSE06_percent": -1}}, "¹³C": {"I": "1/2", "γ/2π_MHz/T": 10.708, "natural_abundance_percent": 1.07, "tests_on_radicals": {"with s-like spin": {"all_electron_a_in_HSE06_MHz": 288, "VASP's_error_percent": {"HSE06": 1, "r²SCAN": 9, "PBEsol": 5}}, "with pure p spin": {"all_electron_a_in_HSE06_MHz": 83.2, "VASP's_error_percent": {"HSE06": 5, "r²SCAN": 40, "PBEsol": 19}}, "VASP's_error_in_b_in_HSE06_percent": 3}}}, "about_the_shells": "No symmetry was imposed on the runs. The approximate point group has those of the crystal's operations that keep the nearby atoms within 0.07 Å (0.2 Å in a flexible network, if its bonds match), and the main spins and their couplings within 15%, in HSE06 or on a mesh if one was run. Spins and tensors are averaged over it, since the supercell and its k-point often have less symmetry than the defect. Where they split like nuclei by more than that, the group found is too low. A shell is the nuclei of one element that lie about as far from the defect's middle and whose principal values match within about 5% of the largest, by symmetry or by chance. Its values are their mean, and its place, neighbours and axis are those of one of them. Only the defect's own atoms, those with the most spin and the most strongly coupled are given, and none that lies nearly as close to the defect's image in the next cell. The values are for one frozen structure, whose spin can be gathered on fewer atoms than ESR finds. A real centre that hops or tunnels between like distortions shows their average, and one on another of the host's sites may differ.", "approximate_point_group": "C1", "shells": [{"nucleus": "¹⁹F", "count": 1, "role": "the defect's own", "place_Å": "1.11 -0.40 -0.54", "from_the_nearest_atom_with_the_most_spin_Å": 2.57, "neighbours": "2 Si at 1.83 to 1.85 Å", "spin_on_each_atom": {"HSE06": 0.107, "DD-PBE0": 0.105, "r²SCAN": 0.104, "PBEsol": 0.098, "PBEsol on the mesh": 0.096}, "spin_in_its_sphere_in_HSE06": {"s": 0.014, "p": 0.018}, "isotropic_a_MHz": {"HSE06": 1452, "DD-PBE0": 1457, "r²SCAN": 1425, "PBEsol": 1461, "PBEsol on the mesh": 1419}, "core's_part_of_a_in_HSE06_MHz": -3.28, "axial_b_MHz": {"HSE06": 51.1, "DD-PBE0": 48.8, "r²SCAN": 53.3, "PBEsol": 42.9, "PBEsol on the mesh": 41.8}, "principal_values_in_HSE06_MHz": [1555, 1405, 1398], "axis_of_b_in_HSE06": "0.11 0.88 -0.46"}, {"nucleus": "¹¹B", "count": 1, "role": "the defect's own", "place_Å": "-1.11 0.40 0.54", "from_the_nearest_atom_with_the_most_spin_Å": 3.68, "neighbours": "3 C at 1.63 to 1.64 Å", "spin_on_each_atom": {"HSE06": 0.046, "DD-PBE0": 0.051, "r²SCAN": 0.05, "PBEsol": 0.061, "PBEsol on the mesh": 0.05}, "spin_in_its_sphere_in_HSE06": {"s": 0.002, "p": 0.021}, "isotropic_a_MHz": {"HSE06": 5.43, "DD-PBE0": 6.32, "r²SCAN": 9.91, "PBEsol": 6.6, "PBEsol on the mesh": 8.44}, "core's_part_of_a_in_HSE06_MHz": -3.6, "axial_b_MHz": {"HSE06": 2.98, "DD-PBE0": 3.4, "r²SCAN": 3.23, "PBEsol": 4.07, "PBEsol on the mesh": 3.25}, "principal_values_in_HSE06_MHz": [11.4, 2.62, 2.3], "axis_of_b_in_HSE06": "0.87 -0.36 -0.33", "quadrupole_coupling_eQVzz/h_MHz": {"HSE06": 4.1, "DD-PBE0": 3.98, "r²SCAN": 4.01, "PBEsol": 3.66, "PBEsol on the mesh": 3.75}, "η_in_HSE06": 0.02}, {"nucleus": "²⁹Si", "count": 1, "role": "the one with the most spin in HSE06", "place_Å": "0.82 -2.74 0.48", "neighbours": "3 C at 1.84 to 1.85 Å", "spin_on_each_atom": {"HSE06": 0.411, "DD-PBE0": 0.389, "r²SCAN": 0.419, "PBEsol": 0.33, "PBEsol on the mesh": 0.333}, "spin_in_its_sphere_in_HSE06": {"s": 0.032, "p": 0.177}, "isotropic_a_MHz": {"HSE06": -267, "DD-PBE0": -243, "r²SCAN": -323, "PBEsol": -195, "PBEsol on the mesh": -186}, "axial_b_MHz": {"HSE06": -58.5, "DD-PBE0": -55.9, "r²SCAN": -59.4, "PBEsol": -48.0, "PBEsol on the mesh": -48.8}, "principal_values_in_HSE06_MHz": [-384, -208, -208], "axis_of_b_in_HSE06": "0.02 0.95 -0.32"}, {"nucleus": "²⁹Si", "count": 1, "place_Å": "0.76 -0.69 2.83", "from_the_nearest_atom_with_the_most_spin_Å": 3.11, "neighbours": "4 C at 1.89 to 1.92 Å", "spin_on_each_atom": {"HSE06": 0.018, "DD-PBE0": 0.018, "r²SCAN": 0.017, "PBEsol": 0.018, "PBEsol on the mesh": 0.019}, "spin_in_its_sphere_in_HSE06": {"s": 0.011, "p": 0.002, "d": 0.001}, "isotropic_a_MHz": {"HSE06": -103, "DD-PBE0": -106, "r²SCAN": -104, "PBEsol": -109, "PBEsol on the mesh": -110}, "axial_b_MHz": {"HSE06": -0.97, "DD-PBE0": -0.92, "r²SCAN": -0.9, "PBEsol": -0.89, "PBEsol on the mesh": -0.75}, "principal_values_in_HSE06_MHz": [-105, -103, -102], "axis_of_b_in_HSE06": "0.12 0.76 0.63"}, {"nucleus": "²⁹Si", "count": 1, "caution": "Some of these results are doubtful; see the notes after them.", "place_Å": "2.37 -5.18 0.39", "from_the_nearest_atom_with_the_most_spin_Å": 2.9, "neighbours": "4 C at 1.88 to 1.89 Å", "spin_on_each_atom": {"HSE06": 0.029, "DD-PBE0": 0.029, "r²SCAN": 0.029, "PBEsol": 0.028, "PBEsol on the mesh": 0.025}, "spin_in_its_sphere_in_HSE06": {"s": 0.005, "p": 0.005, "d": 0.005}, "isotropic_a_MHz": {"HSE06": -50.1, "DD-PBE0": -49.8, "r²SCAN": -51.7, "PBEsol": -48.8, "PBEsol on the mesh": -29.8}, "axial_b_MHz": {"HSE06": -2.14, "DD-PBE0": -2.04, "r²SCAN": -2.32, "PBEsol": -1.72, "PBEsol on the mesh": -1.5}, "principal_values_in_HSE06_MHz": [-54.3, -48.7, -47.2], "axis_of_b_in_HSE06": "0.51 0.71 -0.49", "notes_on_the_results": {"caution": ["Between the one k-point and the mesh, PBEsol differs by over a third in this shell's largest hyperfine coupling, so every method is rough there."]}}, {"nucleus": "²⁹Si", "count": 1, "place_Å": "-0.74 -5.17 0.39", "from_the_nearest_atom_with_the_most_spin_Å": 2.89, "neighbours": "4 C at 1.88 to 1.89 Å", "spin_on_each_atom": {"HSE06": 0.024, "DD-PBE0": 0.023, "r²SCAN": 0.022, "PBEsol": 0.022, "PBEsol on the mesh": 0.024}, "spin_in_its_sphere_in_HSE06": {"s": 0.003, "p": 0.003, "d": 0.006}, "isotropic_a_MHz": {"HSE06": -31.4, "DD-PBE0": -30.2, "r²SCAN": -32.5, "PBEsol": -27.2, "PBEsol on the mesh": -27.3}, "axial_b_MHz": {"HSE06": -1.72, "DD-PBE0": -1.59, "r²SCAN": -1.84, "PBEsol": -1.26, "PBEsol on the mesh": -1.41}, "principal_values_in_HSE06_MHz": [-34.9, -30.4, -29.1], "axis_of_b_in_HSE06": "-0.47 0.75 -0.46"}, {"nucleus": "¹³C", "count": 1, "place_Å": "-2.27 -6.05 -0.25", "from_the_nearest_atom_with_the_most_spin_Å": 4.59, "neighbours": "4 Si at 1.88 to 1.89 Å", "spin_on_each_atom": {"HSE06": 0.014, "DD-PBE0": 0.014, "r²SCAN": 0.015, "PBEsol": 0.015, "PBEsol on the mesh": 0.015}, "spin_in_its_sphere_in_HSE06": {"s": 0.003, "p": 0.007}, "isotropic_a_MHz": {"HSE06": 18.0, "DD-PBE0": 17.9, "r²SCAN": 19.1, "PBEsol": 17.6, "PBEsol on the mesh": 18.5}, "core's_part_of_a_in_HSE06_MHz": -0.98, "axial_b_MHz": {"HSE06": 1.3, "DD-PBE0": 1.3, "r²SCAN": 1.34, "PBEsol": 1.29, "PBEsol on the mesh": 1.29}, "principal_values_in_HSE06_MHz": [20.6, 16.8, 16.7], "axis_of_b_in_HSE06": "0.65 0.71 0.28"}, {"nucleus": "²⁹Si", "count": 1, "place_Å": "2.52 0.29 0.40", "from_the_nearest_atom_with_the_most_spin_Å": 3.47, "neighbours": "1 F at 1.83 Å and 3 C at 1.83 to 1.85 Å", "spin_on_each_atom": {"HSE06": 0.035, "DD-PBE0": 0.037, "r²SCAN": 0.035, "PBEsol": 0.042, "PBEsol on the mesh": 0.042}, "spin_in_its_sphere_in_HSE06": {"s": 0.001, "p": 0.015}, "isotropic_a_MHz": {"HSE06": -6.97, "DD-PBE0": -7.86, "r²SCAN": -13.6, "PBEsol": -10.1, "PBEsol on the mesh": -12.2}, "axial_b_MHz": {"HSE06": -5.25, "DD-PBE0": -5.72, "r²SCAN": -5.24, "PBEsol": -6.66, "PBEsol on the mesh": -6.58}, "principal_values_in_HSE06_MHz": [-17.5, -2.01, -1.43], "axis_of_b_in_HSE06": "0.80 0.54 0.26"}], "agreement_between_methods": {"about": "Each is against HSE06. The overlap is 1 − Σ|s − s′|/Σ(|s| + |s′|) over all atoms, and is 1 where their spins are the same. The counts and the mean are over the shells above that have a principal value of 5 MHz or more in HSE06, and the mean is of the changes' sizes, in the principal value whose axis lies nearest to that of HSE06's largest.", "DD-PBE0": {"overlap_of_the_atoms'_spins": 0.97, "shells_with_the_same_sign_of_a": "8 of 8", "same_strongest_shell": true, "mean_change_in_the_largest_principal_value_percent": 5}, "r²SCAN": {"overlap_of_the_atoms'_spins": 0.98, "shells_with_the_same_sign_of_a": "8 of 8", "same_strongest_shell": true, "mean_change_in_the_largest_principal_value_percent": 14}, "PBEsol": {"overlap_of_the_atoms'_spins": 0.9, "shells_with_the_same_sign_of_a": "8 of 8", "same_strongest_shell": true, "mean_change_in_the_largest_principal_value_percent": 14}}, "host_crystal": {"space_group": "P6_3mc", "primitive_cell_Å": ["3.0779 0.0000 0.0000", "-1.5390 2.6655 0.0000", "0.0000 0.0000 10.0772"], "supercell_matrix": [[0, 4, 0], [2, -1, -1], [-5, -2, 0]], "nearest_image_Å": 12.3}, "run_times": ["a rough start in PBEsol or PBEsol+U, an HSE06 relaxation, and the couplings in HSE06 and then in the three other methods, and in PBEsol on a mesh, in VASP (160 atoms): 3,789 s on 16 vCPUs (Intel Xeon)."]}